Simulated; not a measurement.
{"formula": "CsPO2N2H4", "space_group": "P4_32_12", "property": "phonon spectrum", "method": {"name": "harmonic phonons by finite displacements in r²SCAN", "program": "The DFT code for the forces and phonopy 4.13 for the interpolation, with our own scripts for the force constants and sums", "known_error": "In our tests of r²SCAN on insulators without moments, the highest optical frequency at Γ, without any longitudinal shift, was typically 1.3% from the measured one (91 crystals) and the entropy at 298 K 1.2% (62), with nine in ten within about 6 and 4%, but one soft polar mode was 30% too low."}, "notes": ["The force constants are from frozen waves at 6 distinct wavevectors, on a superlattice that is at least 11 Å across.", "The LO–TO splitting is from Born charges and ε∞ found by perturbation theory with r²SCAN.", "The optical frequencies at Γ are without the shift of the longitudinal modes.", "The sums over the modes are given whether or not the crystal survives to each temperature, and leave out anharmonicity and thermal expansion.", "An instability between the calculated wavevectors could be missed, as could a weak one to a uniform strain.", "The Debye temperature is that of a Debye spectrum with the same mean frequency, and can lie far from the usual one, which rests on the sound waves.", "The dispersion's lines are in the reciprocal axes of the conventional cell, and run from Γ up to the wave that doubles the primitive cell. A point with * is interpolated, which is least sure for the lowest branches, and can make a real mode imaginary. At ζ = 0 the longitudinal modes have their shift for that direction. Only the lowest and the highest modes are listed, and … stands for the rest.", "The remaining notes are on the crystal's structure and ground state.", "The gap in r²SCAN is typically 20 to 30% too narrow, by our tests."], "values": {"has_imaginary_modes": false, "highest_frequency_cm-1": 3480, "optical_frequencies_at_gamma_cm-1": [28, 31, 41, 44, 49, 49, 58, 58, 59, 73, 85, 85, 91, 97, 100, 100, 102, 104, 110, 110, 112, 134, 136, 136, 138, 140, 145, 146, 146, 152, 166, 166, 175, 343, 348, 350, 350, 366, 366, 371, 372, 427, 427, 428, 428, 473, 482, 482, 489, 494, 515, 515, 519, 568, 573, 573, 580, 673, 682, 682, 688, 754, 756, 756, 765, 782, 784, 806, 806, 829, 842, 842, 853, 861, 873, 878, 878, 1000, 1002, 1002, 1005, 1047, 1047, 1049, 1051, 1056, 1058, 1061, 1061, 1208, 1228, 1228, 1230, 1623, 1625, 1625, 1626, 1632, 1633, 1633, 1634, 3355, 3356, 3356, 3358, 3381, 3390, 3390, 3394, 3469, 3470, 3470, 3470, 3471, 3472, 3473, 3473], "highest_longitudinal_frequency_at_gamma_cm-1": 3480, "frequencies_at_zone_boundary_cm-1": {"Z": [18, 18, 19, 19, 36, 36, 48, 48, 48, 48, 59, 59, 88, 88, 89, 89, 100, 100, 102, 102, 110, 110, 111, 111, 135, 135, 137, 137, 143, 143, 149, 149, 153, 153, 176, 176, 346, 346, 349, 349, 368, 368, 370, 370, 427, 427, 428, 428, 476, 476, 487, 487, 513, 513, 518, 518, 569, 569, 578, 578, 676, 676, 687, 687, 754, 754, 761, 761, 791, 791, 816, 816, 847, 847, 848, 848, 874, 874, 876, 876, 1001, 1001, 1004, 1004, 1046, 1046, 1052, 1052, 1056, 1056, 1062, 1062, 1225, 1225, 1230, 1230, 1624, 1624, 1626, 1626, 1632, 1632, 1634, 1634, 3356, 3356, 3357, 3357, 3388, 3388, 3392, 3392, 3470, 3470, 3470, 3470, 3472, 3472, 3473, 3473], "M": [43, 43, 46, 46, 51, 51, 56, 56, 61, 61, 63, 63, 87, 87, 95, 95, 112, 112, 114, 114, 116, 116, 117, 117, 131, 131, 139, 139, 141, 141, 152, 152, 156, 156, 158, 158, 346, 346, 347, 347, 363, 363, 366, 366, 422, 422, 424, 424, 483, 483, 485, 485, 506, 506, 508, 508, 621, 621, 628, 628, 636, 636, 642, 642, 760, 760, 764, 764, 771, 771, 774, 774, 837, 837, 839, 839, 867, 867, 870, 870, 1004, 1004, 1005, 1005, 1051, 1051, 1054, 1054, 1073, 1073, 1076, 1076, 1212, 1212, 1215, 1215, 1628, 1628, 1628, 1628, 1636, 1636, 1637, 1637, 3370, 3370, 3370, 3370, 3384, 3384, 3384, 3384, 3469, 3469, 3469, 3469, 3473, 3473, 3473, 3473], "X": [43, 43, 51, 51, 58, 58, 59, 59, 68, 68, 71, 71, 78, 78, 87, 87, 92, 92, 97, 97, 107, 107, 127, 127, 132, 132, 136, 136, 142, 142, 150, 150, 164, 164, 169, 169, 346, 346, 348, 348, 366, 366, 368, 368, 425, 425, 427, 427, 478, 478, 487, 487, 503, 503, 516, 516, 573, 573, 629, 629, 634, 634, 685, 685, 754, 754, 764, 764, 773, 773, 792, 792, 834, 834, 845, 845, 868, 868, 872, 872, 1002, 1002, 1004, 1004, 1049, 1049, 1054, 1054, 1066, 1066, 1073, 1073, 1221, 1221, 1229, 1229, 1625, 1625, 1631, 1631, 1632, 1632, 1634, 1634, 3357, 3357, 3372, 3372, 3376, 3376, 3394, 3394, 3468, 3468, 3469, 3469, 3471, 3471, 3477, 3477], "R": [44, 44, 49, 49, 57, 57, 59, 59, 69, 69, 71, 71, 78, 78, 85, 85, 95, 95, 98, 98, 107, 107, 127, 127, 131, 131, 136, 136, 144, 144, 148, 148, 165, 165, 169, 169, 346, 346, 348, 348, 367, 367, 367, 367, 425, 425, 427, 427, 479, 479, 486, 486, 504, 504, 516, 516, 572, 572, 629, 629, 634, 634, 686, 686, 754, 754, 764, 764, 773, 773, 792, 792, 834, 834, 845, 845, 870, 870, 871, 871, 1002, 1002, 1004, 1004, 1050, 1050, 1053, 1053, 1067, 1067, 1072, 1072, 1222, 1222, 1228, 1228, 1626, 1626, 1631, 1631, 1632, 1632, 1634, 1634, 3357, 3357, 3372, 3372, 3376, 3376, 3394, 3394, 3468, 3468, 3469, 3469, 3471, 3471, 3477, 3477], "A": [45, 45, 45, 45, 54, 54, 54, 54, 62, 62, 62, 62, 91, 91, 91, 91, 112, 112, 112, 112, 117, 117, 117, 117, 133, 133, 133, 133, 148, 148, 148, 148, 157, 157, 157, 157, 347, 347, 347, 347, 364, 364, 364, 364, 423, 423, 423, 423, 484, 484, 484, 484, 507, 507, 507, 507, 624, 624, 624, 624, 640, 640, 640, 640, 762, 762, 762, 762, 773, 773, 773, 773, 838, 838, 838, 838, 869, 869, 869, 869, 1004, 1004, 1004, 1004, 1052, 1052, 1052, 1052, 1075, 1075, 1075, 1075, 1213, 1213, 1213, 1213, 1628, 1628, 1628, 1628, 1636, 1636, 1636, 1636, 3370, 3370, 3370, 3370, 3384, 3384, 3384, 3384, 3469, 3469, 3469, 3469, 3473, 3473, 3473, 3473]}, "dispersion_cm-1": {"(ζ, 0, 0)": {"ζ = 0": [0, 0, 0, 28, 31, 41, 44, 49, 49, 58, 58, 59, 73, 85, 86, 91, 97, 100, 102, "…", 3470, 3470, 3471, 3472, 3473, 3480], "ζ = 1/4*": [27, 35, 41, 43, 48, 48, 51, 54, 57, 59, 62, 64, 76, 82, 87, "…", 3469, 3470, 3471, 3471, 3476, 3479], "ζ = 1/2": [43, 43, 51, 51, 57, 57, 59, 59, 68, 68, 71, 71, 78, 78, 87, 87, 92, 92, 97, 97, 107, 107, 127, 127, 132, 132, 136, 136, 142, 142, "…", 3394, 3394, 3468, 3468, 3469, 3469, 3471, 3471, 3477, 3477]}, "(ζ, ζ, 0)": {"ζ = 0": [0, 0, 0, 28, 31, 41, 44, 49, 49, 58, 58, 59, 73, 85, 86, 91, 97, 100, 102, "…", 3470, 3470, 3471, 3472, 3473, 3480], "ζ = 1/4*": [31, 34, 44, 44, 50, 53, 54, 56, 64, 64, 69, 69, 75, 81, 85, "…", 3470, 3470, 3473, 3475, 3478], "ζ = 1/2": [43, 43, 46, 46, 51, 51, 56, 56, 61, 61, 63, 63, 87, 87, 95, 95, 112, 112, 114, 114, 116, 116, 117, 117, 131, 131, 139, 139, 141, 141, "…", 3384, 3384, 3469, 3469, 3469, 3469, 3473, 3473, 3473, 3473]}, "(0, 0, ζ)": {"ζ = 0": [0, 0, 0, 28, 31, 41, 44, 49, 49, 58, 58, 59, 85, 85, 91, 92, 97, 100, 100, 104, 108, "…", 3470, 3470, 3471, 3472, 3473, 3473, 3473], "ζ = 1/4*": [10, 10, 19, 25, 27, 44, 46, 47, 49, 53, 59, 60, 86, 87, 90, "…", 3471, 3472, 3473, 3473, 3473], "ζ = 1/2": [18, 18, 19, 19, 36, 36, 48, 48, 48, 48, 59, 59, 88, 88, 89, 89, 100, 100, 102, 102, 110, 110, 111, 111, 135, 135, 137, 137, 143, 143, "…", 3392, 3392, 3470, 3470, 3470, 3470, 3472, 3472, 3473, 3473]}}, "density_of_states": {"bin_width_cm-1": 200, "percent_of_modes": [30, 7, 12, 11, 7, 10, 3, 0, 7, 0, 0, 0, 0, 0, 0, 0, 7, 7]}, "mean_frequency_cm-1": 962, "mean_frequency_by_element_cm-1": {"Cs": 62, "P": 597, "O": 463, "N": 588, "H": 1714}, "debye_temperature_of_the_mean_frequency_K": 1845, "widest_gap_cm-1": 1718, "branch_groups": [{"branches": 36, "range_cm-1": [0, 180], "kinetic_energy_percent": {"Cs": 33, "O": 27, "N": 25, "P": 11}}, {"branches": 4, "range_cm-1": [343, 352], "kinetic_energy_percent": {"N": 54, "O": 31, "H": 15}}, {"branches": 4, "range_cm-1": [363, 372], "kinetic_energy_percent": {"O": 47, "N": 37, "H": 16}}, {"branches": 4, "range_cm-1": [422, 428], "kinetic_energy_percent": {"O": 32, "N": 26, "H": 22, "P": 19}}, {"branches": 8, "range_cm-1": [473, 521], "kinetic_energy_percent": {"O": 48, "N": 26, "P": 20}}, {"branches": 8, "range_cm-1": [568, 689], "kinetic_energy_percent": {"H": 95}}, {"branches": 8, "range_cm-1": [754, 817], "kinetic_energy_percent": {"H": 48, "N": 40}}, {"branches": 8, "range_cm-1": [829, 879], "kinetic_energy_percent": {"H": 44, "N": 28, "P": 23}}, {"branches": 4, "range_cm-1": [1000, 1005], "kinetic_energy_percent": {"H": 87, "N": 11}}, {"branches": 8, "range_cm-1": [1045, 1076], "kinetic_energy_percent": {"O": 42, "H": 36, "P": 15}}, {"branches": 4, "range_cm-1": [1208, 1246], "kinetic_energy_percent": {"P": 46, "O": 40, "H": 12}}, {"branches": 8, "range_cm-1": [1623, 1637], "kinetic_energy_percent": {"H": 92}}, {"branches": 8, "range_cm-1": [3355, 3394], "kinetic_energy_percent": {"H": 95}}, {"branches": 8, "range_cm-1": [3468, 3480], "kinetic_energy_percent": {"H": 92}}], "zero_point_energy_meV_per_atom": 178.8, "vibrational_free_energy_meV_per_atom": {"50 K": 178, "100 K": 176, "200 K": 166, "298 K": 152, "600 K": 83, "1000 K": -51}, "vibrational_entropy_J_per_K_mol_atoms": {"50 K": 2.6, "100 K": 6.3, "200 K": 11.9, "298 K": 16.4, "600 K": 27.1, "1000 K": 36.8}, "isochoric_heat_capacity_J_per_K_mol_atoms": {"50 K": 4.0, "100 K": 6.6, "200 K": 9.9, "298 K": 12.7, "600 K": 17.6, "1000 K": 20.4}, "isochoric_specific_heat_at_298_K_J_per_g_K": 0.556, "mean_on_site_force_constant_N_per_m": {"Cs": 37, "P": 983, "O": 338, "N": 689, "H": 261}, "rms_displacement_along_one_axis_at_298_K_Å": {"Cs": 0.147, "P": 0.121, "O": 0.15, "N": 0.148, "H": 0.193}, "rms_displacement_along_one_axis_at_0_K_Å": {"Cs": 0.049, "P": 0.051, "O": 0.072, "N": 0.073, "H": 0.138}, "rms_displacement_by_axis_at_298_K_Å": {"Cs": {"c": 0.16, "perpendicular to c": 0.14}, "P": {"c": 0.124, "perpendicular to c": 0.119}, "O": {"c": 0.162, "perpendicular to c": 0.143}, "N": {"c": 0.144, "perpendicular to c": 0.15}, "H": {"c": 0.198, "perpendicular to c": 0.19}}}, "structure": {"cell": {"a": 5.603, "c": 15.452}, "sites": [["Cs", "4a", 0.1421, 0.1421, 0], ["P", "4a", 0.6015, 0.6015, 0], ["O", "8b", 0.1354, 0.1458, 0.7931], ["N", "8b", 0.1344, 0.691, 0.1717], ["H", "8b", 0.0173, 0.3726, 0.441], ["H", "8b", 0.2139, 0.2177, 0.6136]], "relaxed_in": "r²SCAN", "starting_structure": "a calculated one from the Materials Project"}, "ground_state": {"method": "r²SCAN", "program": "dft", "energy_above_hull_meV_per_atom": 0, "magnetic_order": "none"}, "notes_on_the_results": {"notes": ["The zone's boundary is listed only where a wave doubles the cell. The softest mode there has 60% of its kinetic energy on Cs, 14% on O, 13% on P and 12% on N, and moves the atoms mostly perpendicular to c."]}, "run_times": {"this_property": ["r²SCAN single point (40 atoms, 32 k-points): 33 s on 4 vCPUs (AMD EPYC).", "r²SCAN single point, 138 runs: from 10 s (40 atoms, 32 k-points) to 34 s (80 atoms, 16 k-points) on 16 vCPUs (AMD EPYC), summing to 50 min.", "r²SCAN DFPT permittivity and Born charges with their ground state (40 atoms, 16 k-points, further k-points of its own for the field's response): 20 s on 16 vCPUs (AMD EPYC).", "phonopy, phonon spectrum and thermal properties from given force constants (40 atoms): 8 s on 4 vCPUs (AMD EPYC).", "phonopy, phonon density of states from given force constants (40 atoms): 4 s on 4 vCPUs (AMD EPYC).", "phonopy, phonon dispersion from given force constants (40 atoms): 3 s on 4 vCPUs (AMD EPYC).", "Together these used 14 vCPU-hours."]}}